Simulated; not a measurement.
{"formula": "AcTeCl", "space_group": "P4/nmm", "property": "spin–orbit splittings at the band edges", "method": {"name": "r²SCAN with spin–orbit coupling", "program": "dft", "known_error": "In our tests on 11 semiconductors with no atom heavier than tellurium, r²SCAN's split-off energies were typically 5% under the measured ones (in Carrier and Wei, arXiv:cond-mat/0403409), while its gaps are usually too narrow, and its spin splittings have had only one test against measurement (Sakano et al., arXiv:1205.3005)."}, "notes": ["The bands, and so the gap, were made self-consistent with spin–orbit coupling, with no atom moved.", "The crystal has an inversion, which with time reversal keeps every level twofold, so no band's spins are split.", "The remaining notes are on the crystal's structure and ground state.", "The gap in r²SCAN+rVV10 is typically 20 to 30% too narrow, by our tests.", "With spin–orbit coupling a gap in r²SCAN+rVV10 is usually too narrow, so it needn't be nearer the real one than the gap without."], "structure": {"origin_choice": 2, "cell": {"a": 4.671, "c": 8.478}, "sites": [["Ac", "2c", 0.25, 0.25, 0.2428], ["Te", "2c", 0.25, 0.25, 0.6423], ["Cl", "2a", 0.75, 0.25, 0]], "relaxed_in": "r²SCAN+rVV10", "starting_structure": "a calculated one from the Alexandria database"}, "values": {"r²SCAN_gap_without_the_coupling_eV": 1.31, "r²SCAN_gap_with_the_coupling_eV": 1.03, "valence_top_at": "Γ", "conduction_bottom_at": "Γ", "valence_split_off_energy_eV": 1.0, "valence_spin_splitting_meV": 0, "valence_spin_splitting_coefficient_α_eV_Å": 0, "conduction_spin_splitting_meV": 0, "conduction_spin_splitting_coefficient_α_eV_Å": 0}, "ground_state": {"method": "r²SCAN+rVV10", "program": "dft", "energy_above_hull_meV_per_atom": 0, "magnetic_order": "none"}, "notes_on_the_results": {"notes": ["Without the coupling, the valence edge at Γ has three levels within 61 meV. With it, the second pair of levels there lies 21 meV lower than the first, and the third 1.01 eV lower. That fits one threefold level which the crystal field has split, with a split-off energy of 1.00 eV, though the levels' orbitals weren't examined.", "Without the coupling, the conduction edge isn't a threefold level that lies clear of the other bands, so it gets no split-off energy."]}, "run_times": {"this_property": ["r²SCAN single point, 2 runs (6 atoms): 7 s (75 k-points) and 15 s (192 k-points) on 4 vCPUs (Intel Xeon).", "r²SCAN single point with band energies, 2 runs (6 atoms, 75 k-points): 9 s (bands at 3 k-points) and 15 s (bands at 58 k-points) on 4 vCPUs (Intel Xeon).", "r²SCAN+SOC single point with band energies (6 atoms, 75 k-points, with a search for the band edges over many further k-points): 60 s on 16 vCPUs (Intel Xeon).", "Together these used 19 vCPU-minutes."]}}